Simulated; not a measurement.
{"formula": "BaAg2SnSe4", "space_group": "I222", "property": "point defect", "of": {"defect": "Sn vacancy"}, "method": {"name": "HSE06 supercell at one k-point, with the atoms held where r²SCAN+rVV10 left them after a search in PBEsol, and corrected for its size", "program": "VASP 6.6.1, with our DFT code for the band gap and the permittivities, and pydefect 0.10.1 for the correction"}, "notes": ["Charges from +2 to −4 were calculated, in a supercell of 48 atoms whose images lie 11.2 Å apart. There, at one mean-value k-point, away from Γ, VASP relaxed 34 defect structures with PBEsol, and then, with r²SCAN+rVV10, the best at each charge that the defect held. A relaxation stops, often at its first step in the second functional, once it is predicted to gain under 4 meV more in the first or 8 meV in the second, and that gain is counted. One that runs out of steps may have up to 50 meV left. The size correction (after Kumagai and Oba) uses a static permittivity of 10.6 to 14.5 by axis.", "VASP then ran HSE06 on three of the defect's structures and on the perfect cell, with the atoms held. Those are the states that were stable in r²SCAN or might become so, and the hybrid hasn't tested any other charge. The valence-band top is the perfect cell's highest level, moved by r²SCAN's step from its k-point to the true top, and the gap of 0.9 eV is HSE06's by our DFT code. These values leave out spin–orbit coupling, which hardly changes the ground state's gap.", "A shallow level's depth isn't the hybrid's own, since the model takes its mass and permittivity from the study in r²SCAN.", "The remaining notes are on the crystal's structure and ground state.", "r²SCAN+rVV10 puts Cu's and Ag's filled d levels too high, so such a compound's gap is typically 0.6 to 1.1 eV too narrow, and can close."], "caution": "Some of these results are doubtful; see the notes after them.", "values": {"host_band_gap_eV": 0.87, "stable_charges": null, "transition_levels": [{"charges": "0/-1", "above_valence_band_eV": 0.03, "below_conduction_band_eV": 0.83, "kind": "shallow acceptor"}, {"charges": "-1/-2", "above_valence_band_eV": 0.13, "below_conduction_band_eV": 0.74, "kind": "shallow acceptor"}]}, "structure": {"cell": {"a": 7.14, "b": 7.463, "c": 8.339}, "sites": [["Ag", "4i", 0, 0, 0.3208], ["Ba", "2b", 0.5, 0, 0], ["Sn", "2d", 0, 0.5, 0], ["Se", "8k", 0.205, 0.3019, 0.1738]], "relaxed_in": "r²SCAN+rVV10", "starting_structure": "a measured one from the Crystallography Open Database"}, "ground_state": {"method": "r²SCAN+rVV10", "program": "our DFT code", "energy_above_hull_meV_per_atom": 0, "magnetic_order": "none"}, "notes_on_the_results": {"notes": ["A hybrid can put a charge's structures and spins in another order than r²SCAN+rVV10 does, and tends to favour bonds between anions. So any other one that r²SCAN+rVV10 had relaxed was to be repeated too, if by r²SCAN+rVV10's differences of energy it would come within 0.2 eV of being stable in HSE06, within 0.5 eV at a charge that HSE06 hadn't yet run, or within 0.8 eV where it has more such bonds than r²SCAN+rVV10's choice. None came so near.", "The level (0/−1) is shallow: no deeper state of its hole was found, and a hydrogen-like model with a calculated band mass of 0.36 free-electron masses binds it by roughly 0.032 eV. (−1/−2) is shallow: no deeper state of its hole was found, and a hydrogen-like model with a calculated band mass of 0.36 free-electron masses binds it by roughly 0.13 eV.", "Counting from the valence-band top, the study from r²SCAN+rVV10's energies, in the same gap, has (0/−1) shallow, about 0.032 eV from the valence-band top by a hydrogen-like model; (−1/−2) shallow, about 0.13 eV from the valence-band top by a hydrogen-like model.", "At a charge of −2, one Ag atom nearby moves 3.8 Å, into the empty site, and then has 3 Se at 2.47 to 2.82 Å, and two Se have formed a bond of 2.44 Å.", "At a charge of −2 at least one starting structure didn't settle, or rearranged the whole cell, and is left out. At a charge of −2 or above, the vacancy's holes can bond the anions around it in many ways. So further starting structures brought those anions together, or moved one towards the empty site. The most promising new structures, if any, were also relaxed in r²SCAN+rVV10, and count where it finds them clearly lower. A still lower one isn't ruled out.", "At a charge of −2 it has in effect become Ag on Sn's site beside a vacancy of Ag. No barrier to that change was calculated, so a plain vacancy may persist, with other levels. Only the nearest neighbours are listed, so longer bonds may be left out.", "Separate calculations, on this crystal or similar ones, suggest that, at a charge of −3 or −4, the vacancy may have a lower structure than this search found, in which an atom of another element has left its own site for the empty one. So the values that this is estimated to change most aren't given, and others may be off by some tenths of an eV. The other values and notes are for the structures that were found, which may persist behind a barrier that wasn't calculated."], "on_the_method": {"known_error": "This sort of defect wasn't checked systematically, but donors' levels deeper than 0.1 eV were 0.3 eV from measured ones on average, and anion vacancies' 0.5 eV."}}, "run_times": {"this_property": ["Our DFT code, r²SCAN single point, 2 runs (8 atoms): 7 s (45 k-points) and 13 s (192 k-points) on 4 vCPUs (AMD EPYC).", "Our DFT code, r²SCAN single point with band energies, 2 runs (8 atoms, 108 k-points): 13 s (bands at 8 k-points) and 33 s (bands at 95 k-points) on 4 vCPUs (AMD EPYC).", "Our DFT code, HSE06 single point with band energies (8 atoms, 4×4×4 k-mesh, bands at 2 k-points): 62 s on 16 vCPUs (AMD EPYC).", "Our DFT code, HSE06 single point (8 atoms, 4×4×4 k-mesh): 48 s on 16 vCPUs (AMD EPYC).", "Our DFT code, r²SCAN single point with band energies (8 atoms, 96 k-points, bands at 4 k-points): 14 s on 4 vCPUs (AMD EPYC).", "Our DFT code, r²SCAN DFPT Γ-point phonons, permittivity and Born charges with their ground state (8 atoms, 192 k-points, 8×8×8 k-mesh for the density and further k-points of its own for the field's response): 1.9 min on 16 vCPUs (AMD EPYC).", "pydefect, finite-size charge corrections, 34 runs: 2 to 3 s each on 4 vCPUs, summing to 84 s.", "Its runs, timed or not, include those on the perfect crystal, and the semilocal search for the defect's structures."]}}